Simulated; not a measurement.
{"formula": "Ti2V", "space_group": "Cmmm", "property": "magnetic moments under pressure", "method": {"name": "r²SCAN, from cells of slightly less and more volume with the shape and atoms relaxed, at 0 K", "program": "dft", "known_error": "In our tests of r²SCAN on three strongly magnetic metals, the net moment's fall with pressure was within 12% of the measured one in two of them, but three times too small in YFe₂, and in 29 crystals whose d ln m/d ln V was 1 or more, another meta-GGA found no magnetic order in half, and typically differed by a factor of two in the rest."}, "notes": ["r²SCAN can give V, Cr or Mn moments that are too large, or that the real metal lacks, and may then make it far too soft. In one test, on ten metals in which a third or more of the atoms were of those elements and had at least 1 μB, three bulk moduli were 24 to 43% below the measured ones, and the rest within 18%.", "The remaining notes are on the crystal's structure and ground state.", "r²SCAN can give a metal moments that are too large, or that the real one lacks, and can choose the wrong order.", "r²SCAN's large moments on V made several metals' volumes over 5% too large in our tests."], "caution": "The crystal's structure or ground state is in some doubt; see the notes after the results.", "values": {"log_moment_slope_with_log_volume": 1.54, "hydrostatic_bulk_modulus_GPa": 107}, "structure": {"cell": {"a": 4.524, "b": 9.785, "c": 4.491}, "sites": [["Ti", "2a", 0, 0, 0], ["Ti", "2c", 0.5, 0, 0.5], ["Ti", "4i", 0, 0.3251, 0], ["V", "4j", 0, 0.1656, 0.5]], "relaxed_in": "r²SCAN", "starting_structure": "a calculated one from the Open Quantum Materials Database"}, "ground_state": {"method": "r²SCAN", "program": "dft", "energy_above_hull_meV_per_atom": 43, "magnetic_order": "antiferromagnetic"}, "notes_on_the_results": {"notes": ["With 2% less and more volume (steps of 0.02 in ln V), and the shape and atoms relaxed, in the same magnetic order, the pressure changes by +2.20 and −2.06 GPa, which is a bulk modulus of 107 GPa. Each 1% of volume changes a by 0.34%, b by 0.27% and c by 0.38%.", "The integral of the spin density's size, which is 1.30 μB per atom, changes by −3.13% when squeezed and by +3.04% when stretched, so d ln m/d ln V is 1.54.", "The remaining notes are on the crystal's structure and ground state.", "The crystal's relaxation began in space group Pmmn with 12 atoms in the primitive cell, and ended within 0.03 Å of the higher symmetry of space group Cmmm."]}, "run_times": {"this_property": ["r²SCAN relaxation in a fixed cell, 8 runs (12 atoms, 432 k-points, spin-polarised): from 49 s (4 steps) to 2.5 min (3 steps) on 16 vCPUs, summing to 14 min."]}}